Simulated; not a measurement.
{"formula": "BaSr2PbF8", "space_group": "I4/mmm", "property": "refractive index and optical absorption", "method": {"name": "r²SCAN by independent particles, moved to HSE06's gap, without excitons, local fields, phonons or spin–orbit coupling", "program": "dft", "known_error": "In our tests on 54 crystals with direct gaps over 1.2 eV, it missed the refractive index measured below the gap by 3% on average, while Abbe numbers were about a quarter too high, and absorption near the edge was often only half the measured."}, "notes": ["The onsets share the error of HSE06's gap. In our tests on ten halides of Tl or Pb, HSE06 without spin–orbit coupling missed the measured gap by 0.3 eV on average, either way.", "In our tests on five halides of Tl or Pb, HSE06's gap with the coupling was 0.4 to 1.0 eV narrower than the measured one.", "Coordinates of k are in the reciprocal axes of the conventional cell.", "The remaining notes are on the crystal's structure and ground state.", "Without spin–orbit coupling, the gap in r²SCAN of a halide of Tl or Pb is typically about 10% too narrow.", "With spin–orbit coupling a gap in r²SCAN is usually too narrow, so it needn't be nearer the real one than the gap without."], "caution": "Some of these results are doubtful; see the notes after them.", "structure": {"cell": {"a": 5.913, "c": 11.898}, "sites": [["Ba", "2a", 0, 0, 0], ["Sr", "4d", 0, 0.5, 0.25], ["Pb", "2b", 0, 0, 0.5], ["F", "16m", 0.2445, 0.2445, 0.3697]], "relaxed_in": "r²SCAN", "starting_structure": "a calculated one, made by putting other elements into a structure from the Materials Project or the Crystallography Open Database and relaxing it with the learned potential PET-OMat"}, "values": {"refractive_index_at_long_wavelengths": 1.57, "electronic_permittivity": 2.46, "refractive_index_at_589_nm": 1.58, "refractive_index_at_589_nm_by_polarisation": {"across c": 1.58, "along c": 1.59}, "birefringence_at_long_wavelengths": 0.003, "birefringence_at_589_nm": 0.002, "abbe_number": 59, "onset_of_direct_absorption_at_1_per_μm_eV": 6.97, "onset_above_band_gap_eV": 0.19, "onset_of_direct_absorption_at_10_per_μm_eV": 6.98, "direct_absorption_at_589_nm_per_μm": 0, "efficiency_of_an_ideal_solar_cell_0.5_μm_thick_by_direct_absorption_percent": 0.0}, "ground_state": {"method": "r²SCAN", "program": "dft", "energy_above_hull_meV_per_atom": 10, "magnetic_order": "none"}, "notes_on_the_results": {"notes": ["Every transition is moved up by 0.99 eV, which makes the least direct gap 6.97 eV, as in HSE06. The band gap in HSE06 is 6.78 eV, and without phonons nothing is absorbed between the two.", "The transition across r²SCAN's least direct gap, at the zone-boundary point k = (0.5, 0, 0.5), is allowed: its Kane energy 2|p|²/m is 1.57 eV, as a mean over polarisations (2.2 across c and 0.38 along c).", "Up to 14 eV, the mean ε₂, smoothed by 0.1 eV, has peaks of 1.6 at 7.1 eV, 2.0 at 8.1 eV, 2.6 at 9.5 eV and 3.1 at 12.9 eV.", "Spin–orbit coupling, which is left out, narrows the least direct gap by 0.65 eV, and may move the onsets by as much."]}, "run_times": {"this_property": ["HSE06 single point with band energies (12 atoms, 32 k-points, bands at 4 k-points): 9 s on 16 vCPUs (AMD EPYC).", "r²SCAN single point with independent-particle optics (12 atoms, 75 k-points, 111 bands, k·p interpolation between the k-points): 23 s on 4 vCPUs (AMD EPYC).", "r²SCAN single point with independent-particle optics (12 atoms, 75 k-points, 1 k-point for the optics, 44 empty bands): 7 s on 4 vCPUs (AMD EPYC).", "Together these used 4.4 vCPU-minutes."]}}